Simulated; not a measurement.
{"formula": "Mo2S3", "space_group": "P2_1/m", "property": "relaxed structure and ground state", "method": {"name": "PBE0", "program": "dft", "in_general": "The crystal is relaxed with density functional theory in a plane-wave PAW code, using PBE0, a hybrid functional with a quarter of exact exchange, with spin. DFT starts from a learned potential's guess (PET-MAD or PET-OMat) where that lies near the starting structure, and from the starting structure too where the guess goes far. A few collinear magnetic orders are tried wherever a moment survives, and the relaxation keeps the starting symmetry unless such an order lowers it. All this is at 0 K, for perfectly ordered crystals, without zero-point energy, spin–orbit coupling, a Hubbard U or long-range dispersion forces. Here r²SCAN relaxes each crystal first and searches its magnetic orders. PBE0 then relaxes it again on a coarser k-mesh, and its energy is corrected to the usual mesh by the change that r²SCAN shows between the two. In HSE06, where we tested it, that leaves an error of about 2 meV per atom in an insulator, and up to 20 in a metal. Where both functionals give a crystal no moments and a gap of over 0.15 eV, and r²SCAN shows that the coarser mesh displaces its structure, that is corrected in the same way."}, "notes": ["PBE0 began from r²SCAN's result, and ran on a coarser k-mesh. Its energy is corrected to the usual mesh by the change that r²SCAN shows between the two, which in a metal leaves it uncertain by 5 to 20 meV per atom."], "values": {"volume_Å3_per_atom": 16.31, "density_g_per_cm3": 5.87, "formation_energy_eV_per_atom": -0.768, "band_gap_eV": 0.0, "magnetic_order": "ferromagnetic", "net_spin_moment_μB_per_formula_unit": 0.38, "largest_atomic_spin_moment_μB": 0.17}, "structure": {"cell": {"a": 6.106, "b": 3.164, "c": 8.648, "beta": 102.58}, "sites": [["Mo", "2e", 0.1064, 0.25, 0.1245], ["Mo", "2e", 0.3147, 0.25, 0.5108], ["S", "2e", 0.5027, 0.25, 0.3036], ["S", "2e", 0.7269, 0.25, 0.0146], ["S", "2e", 0.9713, 0.25, 0.6572]], "relaxed_in": "PBE0", "starting_structure": "a measured one from the Crystallography Open Database", "before_relaxation": {"space_group": "P2_1/m", "cell": {"a": 6.092, "b": 3.208, "c": 8.634, "beta": 102.43}, "sites": [["Mo", "2e", 0.108, 0.25, 0.132], ["Mo", "2e", 0.31, 0.25, 0.509], ["S", "2e", 0.505, 0.25, 0.303], ["S", "2e", 0.729, 0.25, 0.016], ["S", "2e", 0.963, 0.25, 0.661]]}}, "measured": ["Measured at an unlisted temperature: a = 6.092 Å, b = 3.208 Å, c = 8.634 Å and β = 102.43° (Journal of Solid State Chemistry 2, 188, 1970; COD 1527605). The relaxed volume is 1.0% smaller. In the measured cell, the relaxed fractional coordinates put every atom within 0.07 Å of its measured place. One Mo atom's 2 nearest Mo in the measured crystal lie at a mean of 2.87 Å, and in the relaxed one the same atoms lie at a mean of 2.76 Å. Either the calculation or the measurement may be at fault, since published coordinates are often much less sure than the cell."], "notes_on_the_results": {"notes": ["Relaxed Mo₂S₃: space group P2_1/m, 10 atoms in the primitive cell, 16.31 Å³ per atom, 5.87 g/cm³", "Neighbours: Mo1 has 6 S at 2.31 to 2.58 Å and 4 Mo (2 at 2.76 and 2 at 3.16 Å) [MoS₆ octahedron, uneven bonds, angles 75 to 107°]. Mo2 has 6 S at 2.33 to 2.68 Å and 4 Mo (2 at 2.80 and 2 at 3.16 Å) [MoS₆ octahedron, uneven bonds, angles 76 to 107°]. S1 has 4 Mo (1 at 2.33, 2 at 2.35 and 1 at 2.57 Å). S2 has 3 Mo (1 at 2.31 and 2 at 2.35 Å). S3 has 5 Mo (2 at 2.56, 2 at 2.58 and 1 at 2.68 Å).", "Formation energy: −0.768 eV per atom, from bcc Mo (space group Im-3m) and orthorhombic S₈ (space group Fddd).", "Magnetism: ferromagnetic, with a net moment of 0.38 μB per formula unit (μ₀M = 0.054 T). The moments within atomic spheres, whose radii are about 0.4 of each atom's shortest bond and so grow with it, are Mo1 0.17, Mo2 0.08 μB. This order is the lowest that a search in r²SCAN found from seven collinear starts. In r²SCAN itself, the state without moments lies 3.5 meV per magnetic atom above parallel spins.", "r²SCAN had relaxed the crystal to 16.70 Å³ per atom.", "Band gap (PBE0): none, so it is a metal."]}, "run_times": {"this_calculation": ["r²SCAN single point, 4 runs (10 atoms): from 6 s (192 k-points, light settings) to 14 s (60 k-points, spin-polarised) on 4 vCPUs (AMD EPYC), summing to 34 s.", "r²SCAN single point, 13 runs: from 4 s (10 atoms, 192 k-points, spin-polarised, light settings) to 21 s (20 atoms, 96 k-points, spin-polarised, light settings) on 16 vCPUs, summing to 2.5 min.", "r²SCAN relaxation, 2 runs (10 atoms): 17 s (240 k-points, spin-polarised, 7 steps) and 18 s (528 k-points, 6 steps) on 16 vCPUs (AMD EPYC).", "r²SCAN+U single point, 8 runs (10 atoms): from 8 s to 38 s (both of those: 60 k-points, spin-polarised) on 4 vCPUs (AMD EPYC), summing to 2.0 min.", "r²SCAN+U single point, 32 runs (spin-polarised): from 6 s (10 atoms, 216 k-points, light settings) to 43 s (20 atoms, 96 k-points, light settings) on 16 vCPUs, summing to 7.3 min.", "r²SCAN+U search for the lowest filling of the orbitals (10 atoms, 18 k-points, spin-polarised, light settings): 92 s on 4 vCPUs (AMD EPYC).", "r²SCAN+U single point (10 atoms, 192 k-points, spin-polarised, light settings): 1.7 min on 16 vCPUs (AMD EPYC).", "PBE0 single point, 8 runs: from 63 s (10 atoms, 96 k-points) to 37 min (20 atoms, 48 k-points, spin-polarised) on 16 vCPUs, summing to 84 min.", "PBEsol+U single point, 10 runs (spin-polarised): from 4 s to 17 s (both of those: 10 atoms, 18 k-points) on 4 vCPUs (AMD EPYC), summing to 88 s.", "PBEsol+U search for the lowest filling of the orbitals, 2 runs (spin-polarised, light settings): 19 s (20 atoms, 15 k-points) and 57 s (10 atoms, 18 k-points) on 4 vCPUs (AMD EPYC).", "PBE0 relaxation, 2 runs (10 atoms, 96 k-points, 6 steps): 9.2 min and 13 min (spin-polarised) on 16 vCPUs.", "Together these used 32 vCPU-hours."]}}